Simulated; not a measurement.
{"formula": "NiPd3Au2", "space_group": "Cmmm", "property": "electric field gradients and quadrupole couplings", "method": {"name": "r²SCAN", "program": "our DFT code", "known_error": "In our tests on 74 crystals, none a known magnet or with a U, 83 quadrupole couplings lay typically 10% from the measured ones, but small ones can be far off, and in four salts with nearly degenerate d orbitals Fe's Mössbauer splittings were mostly 1.6 to 3 times too large."}, "notes": ["The gradients are for atoms at rest. Vzz is the tensor's principal value of largest size. A coupling is the size of eQVzz/h, for the isotope's tabulated quadrupole moment Q (Stone, IAEA, INDC(NDS)-0833, 2021). A site's number counts its element's sites in the structure's order. The gradients are calculated with harder PAW data than usual, which can change the gradients at elements other than Au by about a tenth.", "Spin–orbit coupling is left out, which can move the gradients at and beside Au. In our tests it moved some heavy elements' by next to nothing, and Bi's in Bi₂Se₃ by over half.", "The gradient at Ni is less sure than the known error says. In our repeats of gradients over 0.3 × 10²¹ V/m² that passed our other checks, our DFT code's and VASP's sizes differed by over a quarter at 17 of 48 sites of Ni and 12 of 44 of Ir, against 4% of all others.", "The gradients are those of the magnetic state, whose order, uneven filling of the orbitals or slight distortion can give a site a gradient or an asymmetry that the structure's symmetry forbids. Where it makes a site's atoms differ, the largest is given. An NQR line leaves out the hyperfine field of that order, which would split it.", "The remaining notes are on the crystal's structure and ground state.", "r²SCAN can give a metal moments that are too large, or that the real one lacks, and can choose the wrong order."], "caution": "Some of these results are doubtful; see the notes after them.", "values": {"sites": {"Ni": {"Vzz_1e21_V_per_m2": 9.36, "asymmetry": 0.34, "isotope": "61Ni", "quadrupole_coupling_size_MHz": 36.7, "highest_NQR_line_MHz": 18.7}, "Pd1": {"Vzz_1e21_V_per_m2": 2.87, "asymmetry": 0.46, "isotope": "105Pd", "quadrupole_coupling_size_MHz": 45.8, "highest_NQR_line_MHz": 13.2}, "Pd2": {"Vzz_1e21_V_per_m2": -1.82, "asymmetry": 0.19, "isotope": "105Pd", "quadrupole_coupling_size_MHz": 29.1, "highest_NQR_line_MHz": 8.67}}}, "structure": {"cell": {"a": 3.979, "b": 11.987, "c": 7.637}, "sites": [["Ni", "4i", 0, 0.1674, 0], ["Pd", "4k", 0, 0, 0.2393], ["Pd", "8n", 0, 0.3288, 0.2284], ["Au", "2b", 0.5, 0, 0], ["Au", "2c", 0.5, 0, 0.5], ["Au", "4j", 0, 0.1672, 0.5]], "relaxed_in": "r²SCAN", "starting_structure": "a calculated one from the Alexandria database"}, "ground_state": {"method": "r²SCAN", "program": "our DFT code", "energy_above_hull_meV_per_atom": 45, "magnetic_order": "antiferromagnetic"}, "notes_on_the_results": {"notes": ["At Au1, a coarser mesh of k-points changes the gradient by 16%.", "At Au2, a coarser mesh of k-points changes the gradient by 8%.", "At Au3, a coarser mesh of k-points changes the gradient by 17%.", "By Löwdin's projections, Au1's d orbitals hold 9.69 electrons, and dxy + dx²−y² − (dxz + dyz)/2 − dz² is +0.01, with z along the axis of Vzz; Au2's d orbitals hold 9.73 electrons, and dxy + dx²−y² − (dxz + dyz)/2 − dz² is +0.01, with z along the axis of Vzz; Au3's d orbitals hold 9.73 electrons, and dxy + dx²−y² − (dxz + dyz)/2 − dz² is +0.01, with z along the axis of Vzz. These counts move charge from anions to cations, so they compare only between sites with like neighbours, and to about 0.03 electron. A positive imbalance makes Vzz more positive, but uneven p orbitals, which aren't counted, often outweigh it.", "The gradient at Pd1 and Pd2 is what is left of large parts that cancel. In our repeats of gradients over 0.3 × 10²¹ V/m² that passed our other checks, our DFT code's and VASP's sizes differed by over a quarter at 3 of 36 sites of Pd and 12 of 55 of Pt.", "At Ni, Pd1 and Pd2, a coarser mesh of k-points may change the gradient by up to a quarter, or by 0.04 × 10²¹ V/m² where it is small."]}, "run_times": {"this_property": ["Our DFT code, r²SCAN single point with electric field gradients, 2 runs (24 atoms, spin-polarised, 800 eV cutoff): 5.7 min (324 k-points) and 22 min (576 k-points) on 16 vCPUs (Intel Xeon).", "Our DFT code, r²SCAN single point (24 atoms, 320 k-points, spin-polarised): 3.3 min on 16 vCPUs (Intel Xeon).", "Together these used 8.2 vCPU-hours."]}}